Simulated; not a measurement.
{"formula": "DyNiGe2", "space_group": "Cmcm", "property": "orbital make-up of the electronic states", "method": {"name": "r²SCAN, with Löwdin's projections of the states", "program": "our DFT code", "known_error": "In our tests on 61 crystals, our DFT code and VASP agreed within 0.05 eV on a centre and 1 point on a share nine times in ten, but another choice of orbitals often changes a share by 10 to 60% of itself, and typically moves a centre by 0.1 eV, or by 0.3 for an early metal's d and 0.7 for a metal's p."}, "notes": ["Our DFT code projects the states on free atoms' orbitals, made orthogonal by Löwdin's method, and our own script averages over energy, so counts and shares are approximate.", "A shell's centre is the mean energy of the middle 80% of its filled states, over all its element's atoms, and its marks are the means around their 10% and 90% points. Its count includes its share of the bonds, so a formally empty shell has one too.", "Energies are from the Fermi level, and states are counted down to −12 eV, or −17 for Dy 5d, Ge 4s and Ge 4p. A shell may have gaps between its marks, so its centre is a mean and needn't be a level. Weight in a distant band can pull a mark far out, and the centre too.", "Densities of states are of both spins, and are converged to about 5%, except beside narrow peaks and in dips. Those at the Fermi level are averaged over about 0.1 eV, so beside a steep edge they take in its tail.", "The rest of the states lies in shells that aren't named, such as most elements' outer s, or in no orbital, as between the atoms. Most metals' empty p shells aren't projected on, so their neighbours' counts and shares take in part of that weight.", "The d shell of Dy is wide enough to take in part of the neighbours' states, so its weight in the filled states and at the Fermi level can be too high.", "The remaining notes are on the crystal's structure and ground state.", "Dy is calculated as trivalent, with its 4f electrons held in the core, so their moment and levels are left out. Its PAW file is pslibrary's, regenerated with an added f projector that was set by agreement with VASP."], "values": {"filled_shells": {"Dy 5d": {"electrons_per_atom": 2.2, "centre_eV": -2.95, "lower_mark_eV": -8.8, "upper_mark_eV": -0.5}, "Ni 3d": {"electrons_per_atom": 8.9, "centre_eV": -2.45, "lower_mark_eV": -4.0, "upper_mark_eV": -1.2}, "Ge 4s": {"electrons_per_atom": 1.4, "centre_eV": -9.32, "lower_mark_eV": -11.6, "upper_mark_eV": -4.3}, "Ge 4p": {"electrons_per_atom": 2.9, "centre_eV": -3.72, "lower_mark_eV": -7.8, "upper_mark_eV": -1.1}}, "states_at_the_fermi_level_per_eV_per_atom": 0.38, "mean_states_per_eV_per_atom_in_ranges_from_the_fermi_level": {"−1.5 to 0 eV": 0.51, "−0.3 to 0 eV": 0.4, "0 to 0.3 eV": 0.34, "0 to 1.5 eV": 0.29}, "shares_at_the_fermi_level_percent": {"Ni 3d": 29, "Dy 5d": 29, "Ge 4p": 28, "Ge 4s": 7, "the rest": 6}, "states_at_the_fermi_level_per_eV_per_atom_of_its_element": {"Dy 5d": 0.45, "Ni 3d": 0.45, "Ge 4s": 0.055, "Ge 4p": 0.22}}, "structure": {"cell": {"a": 4.074, "b": 16.634, "c": 4.119}, "sites": [["Dy", "4c", 0, 0.1083, 0.25], ["Ni", "4c", 0, 0.3214, 0.25], ["Ge", "4c", 0, 0.4584, 0.25], ["Ge", "4c", 0, 0.749, 0.25]], "relaxed_in": "r²SCAN", "starting_structure": "a calculated one from the Materials Project"}, "ground_state": {"method": "r²SCAN", "program": "our DFT code", "energy_above_hull_meV_per_atom": 0, "magnetic_order_without_4f_moments": "none"}, "notes_on_the_results": {"notes": ["Within 1.5 eV of the Fermi level the density of states, per eV and atom and averaged over about 0.1 eV, is highest (0.77) at the lower end of that range. Within 1.5 eV of the Fermi level it is lowest (0.24) at +0.90 eV."]}, "run_times": {"this_property": ["Our DFT code, r²SCAN single point with density of states (8 atoms, 9×9×9 k-mesh, 4,624-point k-mesh for the density of states): 29 s on 16 vCPUs (AMD EPYC)."]}}